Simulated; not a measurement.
{"formula": "LaPdCu4", "space_group": "P-6m2", "property": "plasma frequency and Fermi velocity", "method": {"name": "r²SCAN", "program": "The DFT code and BoltzTraP2 26.3.1", "known_error": "In our tests on 28 metals, its plasma frequencies missed the measured ones by 13% in the median and were mostly too high, most of all in the magnets Fe and FeSn, at 1.7 and 2.6 times the measured."}, "notes": ["BoltzTraP2 interpolated the bands from 444 irreducible k-points. The sums over the Fermi surface are at 300 K, without spin–orbit coupling. The plasma frequency is Drude's, unscreened. All electrons are taken to have one mean free path λ, which isn't calculated. Correlations that make electrons heavier are left out."], "caution": "The crystal's structure or ground state is in some doubt; see the notes after the results.", "structure": {"cell": {"a": 5.171, "c": 4.176}, "sites": [["La", "1a", 0, 0, 0], ["Pd", "1c", "1/3", "2/3", 0], ["Cu", "1e", "2/3", "1/3", 0], ["Cu", "3k", 0.5039, 0.4961, 0.5]], "relaxed_in": "r²SCAN", "starting_structure": "a calculated one, made by putting other elements into a structure from the Materials Project or the Crystallography Open Database and relaxing it with the learned potential PET-OMat"}, "values": {"plasma_frequency_eV": 4.33, "rms_fermi_velocity_1e5_m_per_s": 5.14, "resistivity_times_mean_free_path_1e-16_ohm_m2": 14.4, "lowest_plasma_frequency_eV": 3.43, "highest_plasma_frequency_eV": 5.72, "resistivity_times_mean_free_path_along_best_axis_1e-16_ohm_m2": 8.97, "resistivity_times_mean_free_path_along_worst_axis_1e-16_ohm_m2": 20.6}, "ground_state": {"method": "r²SCAN", "program": "dft", "energy_above_hull_meV_per_atom": 34, "magnetic_order": "none"}, "notes_on_the_results": {"notes": ["The plasma frequency is 3.43 eV in the ab plane and 5.72 along c, with a root mean square of 4.33. On their own k-mesh, these sums have 0.44 states per eV and atom at the Fermi level.", "The resistivity times λ is 20.6 × 10⁻¹⁶ Ω m² in the ab plane and 8.97 along c, with a harmonic mean of 14.4.", "The remaining notes are on the crystal's structure and ground state.", "The crystal lies 34 meV per atom above another structure of this formula, one from our own calculations in space group Cmmm."]}, "run_times": {"this_property": ["r²SCAN single point with band energies, 4 runs (6 atoms, 640 k-points): from 20 s (bands at 72 k-points) to 35 s (bands at 320 k-points) on 4 vCPUs (AMD EPYC), summing to 1.8 min.", "r²SCAN single point with band energies (6 atoms, 640 k-points, bands at 444 k-points): 11 s on 16 vCPUs (AMD EPYC).", "BoltzTraP2, band interpolation and Boltzmann transport, 3 runs (6 atoms, 6 bands): from 6 s (72 irreducible k-points) to 8 s (444 irreducible k-points) on 4 vCPUs (Intel Xeon), summing to 22 s.", "Together these used 12 vCPU-minutes."]}}